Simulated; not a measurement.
{"material": "amorphous Al₂Ti₂O₇ on GaN", "family": "amorphous insulators on GaN and silicon carbide", "design": {"channel": "GaN", "host": "Ti", "guest": "Al", "share": 0.5, "nitrogen": 0}, "what": "one periodic stack of amorphous Al₂Ti₂O₇ and GaN(0001), with two interfaces", "formula": "Al22Ga120Ti22H18N120O86", "method": "Quenched from the melt with the learned potential PET-MAD, and partly relaxed in r²SCAN with the channel's inner planes held. The barriers use this stack's line-up, HSE06 edges for the channel, and dielectric-dependent PBE0 edges for the vibrating glass. The channel is two mirrored halves, whose backs are capped with hydrogen and face each other across a gap.", "check_against_measurements": {"summary": "Barriers for holes were compared with 18 photoemission values from three groups, mostly of simple oxides on GaN. A change of insulator within one group's values was 0.63 eV off, against 1.03 eV for predicting no change, but among the metal oxides alone it was hardly better than predicting no change. Barriers for electrons failed the same check (1.6 eV off, no better than no change), and oxynitrides, the interface's own dipole and the other properties are unchecked.", "properties": {"barrier for holes": {"bar": "missed, with an error in a change of 0.63 eV, where 0.5 was allowed and predicting no change gives 1.03", "least_change_taken_as_resolved": "0.65 eV"}}, "failed": {"barrier for electrons": "an error in a change of 1.63 eV, against a bar of 0.50 and 1.60 for predicting no change"}}, "known_limit": "Against 12 measured cases on GaN and SiC, ten of this method's conduction edges were within about 0.8 eV, as often high as low. MgO's was about 3 eV too low, and that of an oxide of Al and Ti 1.5 eV too high. So a change in the barrier for electrons between insulators was no better than predicting none.", "caveats": ["By our own rule, a cell is partly crystallised if its cations' strongest Bragg peak is over half a perfect crystal's. Glassy ones have 0.15 to 0.4 of it, and some lie between.", "The hybrid's gaps of these glasses can miss those of real films by about 2 eV either way. Silica's is 9.9 eV against a measured 8.9 (Afanas'ev and Stesmans, 2000), and MgO's barriers on GaN are 2.3 eV for holes and 0.1 for electrons, against a measured 1.2 and 2.8 (Supardan and colleagues, 2019)."], "why_null": "On GaN, this method put the conduction edge about 3 eV too low for MgO, and 1.5 eV too high for an oxide of Al and Ti, so it gives no barrier for electrons for insulators like those.", "against_photoemission": "This very pair wasn't compared. In the check's Al₀.₆₄Ti₀.₃₆O₁.₆₈ on GaN, the insulator's conduction edge over the channel's valence edge is 1.55 eV above one group's measured value, and the barrier for holes is 0.66 eV above one group's measured value. This design may miss by another amount.", "quench_ps": 13.8, "partly_crystallised": false, "strongest_bragg_peak_of_the_cations": 0.249, "barriers_ev": {"electrons": null, "holes": 1.256}, "r2scan_gap_at_one_k_point_ev": 2.369, "largest_force_left_ev_angstrom": 0.054, "structure_from_learned_potential": {"lattice_angstrom": [[9.567, 5.524, 0.0], [-9.567, 5.524, 0.0], [0.0, 0.0, 47.587]], "sites_fractional": [["Ga", 0.9932, 0.497, 0.5913], ["Ga", 0.1722, 0.8338, 0.5913], ["Ga", 0.009, 0.0, 0.5887], ["Ga", 0.1701, 0.3376, 0.5893], ["Ga", 0.3337, 0.667, 0.5884], ["Ga", 0.3438, 0.177, 0.5895], ["Ga", 0.5044, 0.509, 0.5835], ["Ga", 0.6707, 0.834, 0.5908], ["Ga", 0.504, 0.0015, 0.5895], ["Ga", 0.6682, 0.3406, 0.5888], ["Ga", 0.8409, 0.6757, 0.5873], ["Ga", 0.832, 0.1621, 0.5934], ["N", 0.1634, 0.6633, 0.577], ["N", 0.3366, 0.0045, 0.5774], ["N", 0.173, 0.1714, 0.5761], ["N", 0.3308, 0.5017, 0.5742], ["N", 0.5039, 0.835, 0.5758], ["N", 0.5028, 0.3379, 0.5741], ["N", 0.676, 0.6756, 0.5741], ["N", 0.8394, 0.0008, 0.5774], ["N", 0.6702, 0.1712, 0.5777], ["N", 0.8352, 0.5044, 0.5752], ["N", 0.0103, 0.8368, 0.5749], ["N", 0.9973, 0.3311, 0.5782], ["Ga", 0.1654, 0.666, 0.5357], ["Ga", 0.3332, 0.0002, 0.5357], ["Ga", 0.1678, 0.1674, 0.5352], ["Ga", 0.3315, 0.4999, 0.5339], ["Ga", 0.5009, 0.8334, 0.5351], ["Ga", 0.5001, 0.3327, 0.5339], ["Ga", 0.6692, 0.6694, 0.5339], ["Ga", 0.834, 0.0002, 0.5359], ["Ga", 0.6677, 0.1672, 0.5359], ["Ga", 0.8338, 0.5005, 0.5348], ["Ga", 0.0019, 0.834, 0.5346], ["Ga", 0.9988, 0.3326, 0.5362], ["N", 0.0, 0.5, 0.5216], ["N", 0.1667, 0.8333, 0.5216], ["N", 0.0, 0.0, 0.5216], ["N", 0.1667, 0.3333, 0.5216], ["N", 0.3333, 0.6667, 0.5216], ["N", 0.3333, 0.1667, 0.5216], ["N", 0.5, 0.5, 0.5216], ["N", 0.6667, 0.8333, 0.5216], ["N", 0.5, 0.0, 0.5216], ["N", 0.6667, 0.3333, 0.5216], ["N", 0.8333, 0.6667, 0.5216], ["N", 0.8333, 0.1667, 0.5216], ["Ga", 0.0, 0.5, 0.4805], ["Ga", 0.1667, 0.8333, 0.4805], ["Ga", 0.0, 0.0, 0.4805], ["Ga", 0.1667, 0.3333, 0.4805], ["Ga", 0.3333, 0.6667, 0.4805], ["Ga", 0.3333, 0.1667, 0.4805], ["Ga", 0.5, 0.5, 0.4805], ["Ga", 0.6667, 0.8333, 0.4805], ["Ga", 0.5, 0.0, 0.4805], ["Ga", 0.6667, 0.3333, 0.4805], ["Ga", 0.8333, 0.6667, 0.4805], ["Ga", 0.8333, 0.1667, 0.4805], ["N", 0.1667, 0.6667, 0.467], ["N", 0.3333, 1.0, 0.467], ["N", 0.1667, 0.1667, 0.467], ["N", 0.3333, 0.5, 0.467], ["N", 0.5, 0.8333, 0.467], ["N", 0.5, 0.3333, 0.467], ["N", 0.6667, 0.6667, 0.467], ["N", 0.8333, 1.0, 0.467], ["N", 0.6667, 0.1667, 0.467], ["N", 0.8333, 0.5, 0.467], ["N", 0.0, 0.8333, 0.467], ["N", 1.0, 0.3333, 0.467], ["Ga", 0.1667, 0.6667, 0.4259], ["Ga", 0.3333, 1.0, 0.4259], ["Ga", 0.1667, 0.1667, 0.4259], ["Ga", 0.3333, 0.5, 0.4259], ["Ga", 0.5, 0.8333, 0.4259], ["Ga", 0.5, 0.3333, 0.4259], ["Ga", 0.6667, 0.6667, 0.4259], ["Ga", 0.8333, 1.0, 0.4259], ["Ga", 0.6667, 0.1667, 0.4259], ["Ga", 0.8333, 0.5, 0.4259], ["Ga", 0.0, 0.8333, 0.4259], ["Ga", 1.0, 0.3333, 0.4259], ["N", 0.0, 0.5, 0.4124], ["N", 0.1667, 0.8333, 0.4124], ["N", 0.0, 0.0, 0.4124], ["N", 0.1667, 0.3333, 0.4124], ["N", 0.3333, 0.6667, 0.4124], ["N", 0.3333, 0.1667, 0.4124], ["N", 0.5, 0.5, 0.4124], ["N", 0.6667, 0.8333, 0.4124], ["N", 0.5, 0.0, 0.4124], ["N", 0.6667, 0.3333, 0.4124], ["N", 0.8333, 0.6667, 0.4124], ["N", 0.8333, 0.1667, 0.4124], ["Ga", 0.0, 0.5, 0.3713], ["Ga", 0.1667, 0.8333, 0.3713], ["Ga", 0.0, 0.0, 0.3713], ["Ga", 0.1667, 0.3333, 0.3713], ["Ga", 0.3333, 0.6667, 0.3713], ["Ga", 0.3333, 0.1667, 0.3713], ["Ga", 0.5, 0.5, 0.3713], ["Ga", 0.6667, 0.8333, 0.3713], ["Ga", 0.5, 0.0, 0.3713], ["Ga", 0.6667, 0.3333, 0.3713], ["Ga", 0.8333, 0.6667, 0.3713], ["Ga", 0.8333, 0.1667, 0.3713], ["N", 0.1667, 0.6667, 0.3578], ["N", 0.3333, 1.0, 0.3578], ["N", 0.1667, 0.1667, 0.3578], ["N", 0.3333, 0.5, 0.3578], ["N", 0.5, 0.8333, 0.3578], ["N", 0.5, 0.3333, 0.3578], ["N", 0.6667, 0.6667, 0.3578], ["N", 0.8333, 1.0, 0.3578], ["N", 0.6667, 0.1667, 0.3578], ["N", 0.8333, 0.5, 0.3578], ["N", 0.0, 0.8333, 0.3578], ["N", 1.0, 0.3333, 0.3578], ["H", 0.3333, 1.0, 0.3364], ["H", 0.1667, 0.1667, 0.3364], ["H", 0.3333, 0.5, 0.3364], ["H", 0.5, 0.8333, 0.3364], ["H", 0.6667, 0.6667, 0.3364], ["H", 0.6667, 0.1667, 0.3364], ["H", 0.8333, 0.5, 0.3364], ["H", 0.0, 0.8333, 0.3364], ["H", 1.0, 0.3333, 0.3364], ["Ga", 0.9958, 0.502, 0.0002], ["Ga", 0.1633, 0.8305, 0.9989], ["Ga", 0.9968, 0.9977, 0.0025], ["Ga", 0.1619, 0.3311, 0.0008], ["Ga", 0.3262, 0.6567, 0.9965], ["Ga", 0.3296, 0.1647, 0.0008], ["Ga", 0.4998, 0.502, 0.0039], ["Ga", 0.6698, 0.8308, 0.9964], ["Ga", 0.498, 0.994, 0.0004], ["Ga", 0.6578, 0.328, 0.0025], ["Ga", 0.8305, 0.6624, 0.0021], ["Ga", 0.8293, 0.1674, 0.0002], ["N", 0.1664, 0.6653, 0.0128], ["N", 0.3311, 0.9977, 0.0124], ["N", 0.1638, 0.1654, 0.0141], ["N", 0.3281, 0.4963, 0.0138], ["N", 0.4968, 0.8235, 0.0109], ["N", 0.4932, 0.33, 0.0152], ["N", 0.6673, 0.6686, 0.0147], ["N", 0.8302, 0.0016, 0.0131], ["N", 0.6624, 0.1628, 0.0146], ["N", 0.8265, 0.4938, 0.0144], ["N", 0.9999, 0.8324, 0.0146], ["N", 0.9967, 0.3343, 0.0133], ["Ga", 0.1675, 0.6667, 0.0539], ["Ga", 0.333, 0.9994, 0.0541], ["Ga", 0.1667, 0.1669, 0.0549], ["Ga", 0.332, 0.5001, 0.0547], ["Ga", 0.4998, 0.8307, 0.053], ["Ga", 0.499, 0.3326, 0.0555], ["Ga", 0.6676, 0.6684, 0.055], ["Ga", 0.832, 0.9998, 0.0542], ["Ga", 0.6664, 0.1659, 0.055], ["Ga", 0.8328, 0.4993, 0.055], ["Ga", 0.0008, 0.8333, 0.055], ["Ga", 0.9993, 0.3334, 0.0544], ["N", 0.0, 0.5, 0.068], ["N", 0.1667, 0.8333, 0.068], ["N", 0.0, 0.0, 0.068], ["N", 0.1667, 0.3333, 0.068], ["N", 0.3333, 0.6667, 0.068], ["N", 0.3333, 0.1667, 0.068], ["N", 0.5, 0.5, 0.068], ["N", 0.6667, 0.8333, 0.068], ["N", 0.5, 0.0, 0.068], ["N", 0.6667, 0.3333, 0.068], ["N", 0.8333, 0.6667, 0.068], ["N", 0.8333, 0.1667, 0.068], ["Ga", 0.0, 0.5, 0.1092], ["Ga", 0.1667, 0.8333, 0.1092], ["Ga", 0.0, 0.0, 0.1092], ["Ga", 0.1667, 0.3333, 0.1092], ["Ga", 0.3333, 0.6667, 0.1092], ["Ga", 0.3333, 0.1667, 0.1092], ["Ga", 0.5, 0.5, 0.1092], ["Ga", 0.6667, 0.8333, 0.1092], ["Ga", 0.5, 0.0, 0.1092], ["Ga", 0.6667, 0.3333, 0.1092], ["Ga", 0.8333, 0.6667, 0.1092], ["Ga", 0.8333, 0.1667, 0.1092], ["N", 0.1667, 0.6667, 0.1226], ["N", 0.3333, 1.0, 0.1226], ["N", 0.1667, 0.1667, 0.1226], ["N", 0.3333, 0.5, 0.1226], ["N", 0.5, 0.8333, 0.1226], ["N", 0.5, 0.3333, 0.1226], ["N", 0.6667, 0.6667, 0.1226], ["N", 0.8333, 1.0, 0.1226], ["N", 0.6667, 0.1667, 0.1226], ["N", 0.8333, 0.5, 0.1226], ["N", 0.0, 0.8333, 0.1226], ["N", 1.0, 0.3333, 0.1226], ["Ga", 0.1667, 0.6667, 0.1637], ["Ga", 0.3333, 1.0, 0.1637], ["Ga", 0.1667, 0.1667, 0.1637], ["Ga", 0.3333, 0.5, 0.1637], ["Ga", 0.5, 0.8333, 0.1637], ["Ga", 0.5, 0.3333, 0.1637], ["Ga", 0.6667, 0.6667, 0.1637], ["Ga", 0.8333, 1.0, 0.1637], ["Ga", 0.6667, 0.1667, 0.1637], ["Ga", 0.8333, 0.5, 0.1637], ["Ga", 0.0, 0.8333, 0.1637], ["Ga", 1.0, 0.3333, 0.1637], ["N", 0.0, 0.5, 0.1772], ["N", 0.1667, 0.8333, 0.1772], ["N", 0.0, 0.0, 0.1772], ["N", 0.1667, 0.3333, 0.1772], ["N", 0.3333, 0.6667, 0.1772], ["N", 0.3333, 0.1667, 0.1772], ["N", 0.5, 0.5, 0.1772], ["N", 0.6667, 0.8333, 0.1772], ["N", 0.5, 0.0, 0.1772], ["N", 0.6667, 0.3333, 0.1772], ["N", 0.8333, 0.6667, 0.1772], ["N", 0.8333, 0.1667, 0.1772], ["Ga", 0.0, 0.5, 0.2183], ["Ga", 0.1667, 0.8333, 0.2183], ["Ga", 0.0, 0.0, 0.2183], ["Ga", 0.1667, 0.3333, 0.2183], ["Ga", 0.3333, 0.6667, 0.2183], ["Ga", 0.3333, 0.1667, 0.2183], ["Ga", 0.5, 0.5, 0.2183], ["Ga", 0.6667, 0.8333, 0.2183], ["Ga", 0.5, 0.0, 0.2183], ["Ga", 0.6667, 0.3333, 0.2183], ["Ga", 0.8333, 0.6667, 0.2183], ["Ga", 0.8333, 0.1667, 0.2183], ["N", 0.1667, 0.6667, 0.2318], ["N", 0.3333, 1.0, 0.2318], ["N", 0.1667, 0.1667, 0.2318], ["N", 0.3333, 0.5, 0.2318], ["N", 0.5, 0.8333, 0.2318], ["N", 0.5, 0.3333, 0.2318], ["N", 0.6667, 0.6667, 0.2318], ["N", 0.8333, 1.0, 0.2318], ["N", 0.6667, 0.1667, 0.2318], ["N", 0.8333, 0.5, 0.2318], ["N", 0.0, 0.8333, 0.2318], ["N", 1.0, 0.3333, 0.2318], ["H", 0.3333, 1.0, 0.2532], ["H", 0.1667, 0.1667, 0.2532], ["H", 0.3333, 0.5, 0.2532], ["H", 0.5, 0.8333, 0.2532], ["H", 0.6667, 0.6667, 0.2532], ["H", 0.6667, 0.1667, 0.2532], ["H", 0.8333, 0.5, 0.2532], ["H", 0.0, 0.8333, 0.2532], ["H", 1.0, 0.3333, 0.2532], ["O", 0.8773, 0.7002, 0.626], ["Ti", 0.6638, 0.9406, 0.7894], ["O", 0.5197, 0.968, 0.7827], ["O", 0.165, 0.0322, 0.8596], ["Ti", 0.2394, 0.4756, 0.9301], ["O", 0.7564, 0.5906, 0.716], ["O", 0.3493, 0.729, 0.814], ["O", 0.4965, 0.7956, 0.667], ["O", 0.3393, 0.6666, 0.6271], ["O", 0.4237, 0.5651, 0.8447], ["O", 0.3449, 0.0001, 0.8167], ["Ti", 0.4341, 0.692, 0.7423], ["O", 0.0537, 0.3844, 0.9169], ["Ti", 0.8037, 0.835, 0.8381], ["Ti", 0.9634, 0.1392, 0.7474], ["O", 0.5334, 0.4113, 0.8664], ["Ti", 0.3678, 0.4497, 0.8725], ["Al", 0.9865, 0.4717, 0.6633], ["O", 0.5389, 0.1289, 0.9115], ["O", 0.8613, 0.6796, 0.9645], ["O", 0.761, 0.6796, 0.8548], ["Al", 0.7657, 0.2132, 0.7038], ["Al", 0.4861, 0.6607, 0.6432], ["Ti", 0.7101, 0.9735, 0.6571], ["O", 0.3345, 0.8445, 0.8819], ["O", 0.3281, 0.369, 0.9222], ["Ti", 0.5892, 0.5324, 0.7005], ["O", 0.2936, 0.5956, 0.959], ["Ti", 0.5247, 0.2643, 0.7406], ["O", 0.9496, 0.6181, 0.6691], ["O", 0.5099, 0.622, 0.7195], ["O", 0.4521, 0.8504, 0.7277], ["O", 0.374, 0.2614, 0.7641], ["O", 0.7627, 0.0836, 0.8158], ["Ti", 0.9344, 0.4295, 0.8859], ["Al", 0.2152, 0.6704, 0.8834], ["O", 0.978, 0.5073, 0.9617], ["O", 0.1296, 0.3031, 0.9615], ["O", 0.1726, 0.3128, 0.6277], ["O", 0.4067, 0.482, 0.6664], ["O", 0.501, 0.3537, 0.7115], ["Al", 0.034, 0.8254, 0.6466], ["O", 0.1301, 0.4664, 0.6727], ["O", 0.7234, 0.8374, 0.9603], ["O", 0.3523, 0.4835, 0.7932], ["O", 0.6087, 0.4879, 0.8072], ["Ti", 0.3381, 0.8634, 0.7964], ["O", 0.1097, 0.7581, 0.8163], ["O", 0.8988, 0.837, 0.8082], ["O", 0.7973, 0.1093, 0.6308], ["Al", 0.8657, 0.8289, 0.9481], ["O", 0.6545, 0.8141, 0.6295], ["O", 0.8525, 0.9912, 0.6784], ["Ti", 0.606, 0.3137, 0.8883], ["Al", 0.8802, 0.5529, 0.7032], ["O", 0.6667, 0.3784, 0.7632], ["Al", 0.0266, 0.0385, 0.6896], ["O", 0.1797, 0.8159, 0.6309], ["O", 0.6202, 0.1804, 0.725], ["O", 0.0838, 0.2706, 0.7708], ["O", 0.1304, 0.99, 0.7748], ["O", 0.2061, 0.7982, 0.7654], ["O", 0.067, 0.6187, 0.9074], ["Ti", 0.3672, 0.8396, 0.649], ["O", 0.8025, 0.0003, 0.7637], ["O", 0.8386, 0.508, 0.8204], ["O", 0.2042, 0.2998, 0.8662], ["Al", 0.5079, 0.4075, 0.6414], ["O", 0.1563, 0.8114, 0.9605], ["O", 0.083, 0.0879, 0.7266], ["O", 0.3011, 0.5695, 0.8953], ["Al", 0.6953, 0.5059, 0.8434], ["Ti", 0.4673, 0.9991, 0.7092], ["Al", 0.4607, 0.6565, 0.8116], ["Ti", 0.3263, 0.112, 0.841], ["O", 0.9262, 0.4639, 0.6286], ["O", 0.0093, 0.9975, 0.9629], ["O", 0.4867, 0.9775, 0.6279], ["O", 0.0706, 0.5042, 0.7933], ["O", 0.5999, 0.2889, 0.9646], ["O", 0.5171, 0.5042, 0.9657], ["Ti", 0.0347, 0.8205, 0.7899], ["Ti", 0.7955, 0.1044, 0.8526], ["O", 0.6525, 0.3898, 0.6252], ["O", 0.0804, 0.5601, 0.8577], ["O", 0.3643, 0.2301, 0.6296], ["O", 0.5939, 0.4074, 0.9175], ["O", 0.6459, 0.0618, 0.6846], ["Ti", 0.4699, 0.3589, 0.9452], ["Al", 0.1854, 0.1627, 0.639], ["O", 0.017, 0.5799, 0.7248], ["O", 0.0745, 0.1138, 0.9103], ["O", 0.9051, 0.0163, 0.859], ["O", 0.8, 0.3328, 0.9164], ["Al", 0.7612, 0.508, 0.7875], ["O", 0.639, 0.8071, 0.8219], ["Ti", 0.0885, 0.6175, 0.7583], ["O", 0.5085, 0.5392, 0.6207], ["Al", 0.0852, 0.1193, 0.8733], ["O", 0.9541, 0.7988, 0.9207], ["O", 0.0545, 0.9077, 0.6782], ["O", 0.3618, 0.072, 0.7313], ["Al", 0.1863, 0.4445, 0.7802], ["O", 0.0686, 0.996, 0.6257], ["O", 0.5341, 0.7377, 0.7752], ["Al", 0.0258, 0.5756, 0.8234], ["Ti", 0.1422, 0.1583, 0.944], ["O", 0.242, 0.5714, 0.752], ["O", 0.9015, 0.2116, 0.7222], ["O", 0.3487, 0.2578, 0.8223], ["Al", 0.4801, 0.0048, 0.8823], ["O", 0.8162, 0.2031, 0.9616], ["O", 0.6565, 0.5201, 0.6647], ["O", 0.9085, 0.2822, 0.8652], ["O", 0.314, 0.1854, 0.9611], ["Al", 0.9281, 0.3558, 0.9423], ["Al", 0.8024, 0.5332, 0.6426], ["Al", 0.4261, 0.372, 0.7951], ["O", 0.1575, 0.202, 0.6736], ["O", 0.8375, 0.38, 0.6877], ["Al", 0.2191, 0.3849, 0.6635], ["O", 0.4796, 0.1504, 0.8645], ["Al", 0.2307, 0.0995, 0.7478], ["Ti", 0.6341, 0.1657, 0.9449], ["O", 0.3495, 0.929, 0.6804], ["Ti", 0.0149, 0.6945, 0.9387], ["O", 0.7734, 0.4338, 0.8704], ["O", 0.5299, 0.0079, 0.9624], ["O", 0.6385, 0.0179, 0.8717], ["O", 0.9242, 0.6418, 0.772]]}, "structure_after_r2scan": {"lattice_angstrom": [[9.567, 5.524, 0.0], [-9.567, 5.524, 0.0], [0.0, 0.0, 47.587]], "sites_fractional": [["Ga", 0.9929, 0.4963, 0.5914], ["Ga", 0.1724, 0.8335, 0.5912], ["Ga", 0.009, 0.0, 0.5885], ["Ga", 0.1699, 0.3369, 0.5893], ["Ga", 0.3339, 0.6667, 0.5885], ["Ga", 0.3438, 0.1767, 0.5896], ["Ga", 0.5049, 0.5085, 0.5837], ["Ga", 0.6711, 0.8338, 0.5907], ["Ga", 0.5038, 0.0008, 0.5896], ["Ga", 0.6685, 0.3407, 0.5891], ["Ga", 0.8413, 0.6753, 0.5876], ["Ga", 0.8319, 0.1617, 0.5934], ["N", 0.1637, 0.6631, 0.5771], ["N", 0.3369, 0.0044, 0.5774], ["N", 0.1733, 0.1712, 0.576], ["N", 0.3313, 0.5014, 0.5744], ["N", 0.5041, 0.8348, 0.5759], ["N", 0.5031, 0.3377, 0.5742], ["N", 0.6765, 0.6752, 0.5742], ["N", 0.8395, 0.0006, 0.5774], ["N", 0.6701, 0.171, 0.5778], ["N", 0.8354, 0.5042, 0.5753], ["N", 0.0104, 0.8366, 0.575], ["N", 0.9976, 0.3309, 0.5783], ["Ga", 0.1654, 0.6659, 0.5358], ["Ga", 0.3333, 0.0003, 0.5357], ["Ga", 0.1679, 0.1675, 0.5351], ["Ga", 0.3316, 0.4999, 0.5341], ["Ga", 0.5009, 0.8335, 0.5352], ["Ga", 0.5002, 0.3328, 0.534], ["Ga", 0.6693, 0.6694, 0.5341], ["Ga", 0.8339, 0.0001, 0.5359], ["Ga", 0.6676, 0.1673, 0.536], ["Ga", 0.8339, 0.5006, 0.5349], ["Ga", 0.0018, 0.8339, 0.5347], ["Ga", 0.9989, 0.3327, 0.5363], ["N", 0.0, 0.5, 0.5216], ["N", 0.1667, 0.8333, 0.5216], ["N", 0.0, 0.0, 0.5216], ["N", 0.1667, 0.3333, 0.5216], ["N", 0.3333, 0.6667, 0.5216], ["N", 0.3333, 0.1667, 0.5216], ["N", 0.5, 0.5, 0.5216], ["N", 0.6667, 0.8333, 0.5216], ["N", 0.5, 0.0, 0.5216], ["N", 0.6667, 0.3333, 0.5216], ["N", 0.8333, 0.6667, 0.5216], ["N", 0.8333, 0.1667, 0.5216], ["Ga", 0.0, 0.5, 0.4805], ["Ga", 0.1667, 0.8333, 0.4805], ["Ga", 0.0, 0.0, 0.4805], ["Ga", 0.1667, 0.3333, 0.4805], ["Ga", 0.3333, 0.6667, 0.4805], ["Ga", 0.3333, 0.1667, 0.4805], ["Ga", 0.5, 0.5, 0.4805], ["Ga", 0.6667, 0.8333, 0.4805], ["Ga", 0.5, 0.0, 0.4805], ["Ga", 0.6667, 0.3333, 0.4805], ["Ga", 0.8333, 0.6667, 0.4805], ["Ga", 0.8333, 0.1667, 0.4805], ["N", 0.1667, 0.6667, 0.467], ["N", 0.3333, 1.0, 0.467], ["N", 0.1667, 0.1667, 0.467], ["N", 0.3333, 0.5, 0.467], ["N", 0.5, 0.8333, 0.467], ["N", 0.5, 0.3333, 0.467], ["N", 0.6667, 0.6667, 0.467], ["N", 0.8333, 1.0, 0.467], ["N", 0.6667, 0.1667, 0.467], ["N", 0.8333, 0.5, 0.467], ["N", 0.0, 0.8333, 0.467], ["N", 1.0, 0.3333, 0.467], ["Ga", 0.1667, 0.6667, 0.4259], ["Ga", 0.3333, 1.0, 0.4259], ["Ga", 0.1667, 0.1667, 0.4259], ["Ga", 0.3333, 0.5, 0.4259], ["Ga", 0.5, 0.8333, 0.4259], ["Ga", 0.5, 0.3333, 0.4259], ["Ga", 0.6667, 0.6667, 0.4259], ["Ga", 0.8333, 1.0, 0.4259], ["Ga", 0.6667, 0.1667, 0.4259], ["Ga", 0.8333, 0.5, 0.4259], ["Ga", 0.0, 0.8333, 0.4259], ["Ga", 1.0, 0.3333, 0.4259], ["N", 0.0, 0.5, 0.4124], ["N", 0.1667, 0.8333, 0.4124], ["N", 0.0, 0.0, 0.4124], ["N", 0.1667, 0.3333, 0.4124], ["N", 0.3333, 0.6667, 0.4124], ["N", 0.3333, 0.1667, 0.4124], ["N", 0.5, 0.5, 0.4124], ["N", 0.6667, 0.8333, 0.4124], ["N", 0.5, 0.0, 0.4124], ["N", 0.6667, 0.3333, 0.4124], ["N", 0.8333, 0.6667, 0.4124], ["N", 0.8333, 0.1667, 0.4124], ["Ga", 0.0, 0.5, 0.3713], ["Ga", 0.1667, 0.8333, 0.3713], ["Ga", 0.0, 0.0, 0.3713], ["Ga", 0.1667, 0.3333, 0.3713], ["Ga", 0.3333, 0.6667, 0.3713], ["Ga", 0.3333, 0.1667, 0.3713], ["Ga", 0.5, 0.5, 0.3713], ["Ga", 0.6667, 0.8333, 0.3713], ["Ga", 0.5, 0.0, 0.3713], ["Ga", 0.6667, 0.3333, 0.3713], ["Ga", 0.8333, 0.6667, 0.3713], ["Ga", 0.8333, 0.1667, 0.3713], ["N", 0.1667, 0.6667, 0.3578], ["N", 0.3333, 1.0, 0.3578], ["N", 0.1667, 0.1667, 0.3578], ["N", 0.3333, 0.5, 0.3578], ["N", 0.5, 0.8333, 0.3578], ["N", 0.5, 0.3333, 0.3578], ["N", 0.6667, 0.6667, 0.3578], ["N", 0.8333, 1.0, 0.3578], ["N", 0.6667, 0.1667, 0.3578], ["N", 0.8333, 0.5, 0.3578], ["N", 0.0, 0.8333, 0.3578], ["N", 1.0, 0.3333, 0.3578], ["H", 0.3333, 1.0, 0.3364], ["H", 0.1667, 0.1667, 0.3364], ["H", 0.3333, 0.5, 0.3364], ["H", 0.5, 0.8333, 0.3364], ["H", 0.6667, 0.6667, 0.3364], ["H", 0.6667, 0.1667, 0.3364], ["H", 0.8333, 0.5, 0.3364], ["H", 0.0, 0.8333, 0.3364], ["H", 1.0, 0.3333, 0.3364], ["Ga", 0.9957, 0.5022, 0.9999], ["Ga", 0.1631, 0.8304, 0.9987], ["Ga", 0.9964, 0.9974, 0.0025], ["Ga", 0.1622, 0.3311, 0.0006], ["Ga", 0.3259, 0.6565, 0.9965], ["Ga", 0.3301, 0.1652, 0.0005], ["Ga", 0.5001, 0.5025, 0.0036], ["Ga", 0.6696, 0.8312, 0.9963], ["Ga", 0.498, 0.9936, 0.0006], ["Ga", 0.6576, 0.3282, 0.0024], ["Ga", 0.8306, 0.6626, 0.0019], ["Ga", 0.8296, 0.1682, 0.0001], ["N", 0.1662, 0.6655, 0.0126], ["N", 0.3311, 0.9979, 0.0122], ["N", 0.1641, 0.1654, 0.0139], ["N", 0.3283, 0.4963, 0.0136], ["N", 0.4967, 0.8232, 0.011], ["N", 0.4931, 0.3304, 0.0151], ["N", 0.6676, 0.6688, 0.0145], ["N", 0.8303, 0.0022, 0.013], ["N", 0.6626, 0.1631, 0.0145], ["N", 0.8267, 0.4941, 0.0142], ["N", 0.0, 0.8324, 0.0145], ["N", 0.9974, 0.3349, 0.0131], ["Ga", 0.1674, 0.6668, 0.0538], ["Ga", 0.3328, 0.9995, 0.054], ["Ga", 0.1667, 0.1669, 0.0548], ["Ga", 0.332, 0.5001, 0.0545], ["Ga", 0.4997, 0.8305, 0.0531], ["Ga", 0.499, 0.3327, 0.0554], ["Ga", 0.6676, 0.6683, 0.0549], ["Ga", 0.8319, 1.0, 0.0542], ["Ga", 0.6664, 0.1661, 0.055], ["Ga", 0.8328, 0.4993, 0.0549], ["Ga", 0.0007, 0.8332, 0.0549], ["Ga", 0.9994, 0.3336, 0.0543], ["N", 0.0, 0.5, 0.068], ["N", 0.1667, 0.8333, 0.068], ["N", 0.0, 0.0, 0.068], ["N", 0.1667, 0.3333, 0.068], ["N", 0.3333, 0.6667, 0.068], ["N", 0.3333, 0.1667, 0.068], ["N", 0.5, 0.5, 0.068], ["N", 0.6667, 0.8333, 0.068], ["N", 0.5, 0.0, 0.068], ["N", 0.6667, 0.3333, 0.068], ["N", 0.8333, 0.6667, 0.068], ["N", 0.8333, 0.1667, 0.068], ["Ga", 0.0, 0.5, 0.1092], ["Ga", 0.1667, 0.8333, 0.1092], ["Ga", 0.0, 0.0, 0.1092], ["Ga", 0.1667, 0.3333, 0.1092], ["Ga", 0.3333, 0.6667, 0.1092], ["Ga", 0.3333, 0.1667, 0.1092], ["Ga", 0.5, 0.5, 0.1092], ["Ga", 0.6667, 0.8333, 0.1092], ["Ga", 0.5, 0.0, 0.1092], ["Ga", 0.6667, 0.3333, 0.1092], ["Ga", 0.8333, 0.6667, 0.1092], ["Ga", 0.8333, 0.1667, 0.1092], ["N", 0.1667, 0.6667, 0.1226], ["N", 0.3333, 1.0, 0.1226], ["N", 0.1667, 0.1667, 0.1226], ["N", 0.3333, 0.5, 0.1226], ["N", 0.5, 0.8333, 0.1226], ["N", 0.5, 0.3333, 0.1226], ["N", 0.6667, 0.6667, 0.1226], ["N", 0.8333, 1.0, 0.1226], ["N", 0.6667, 0.1667, 0.1226], ["N", 0.8333, 0.5, 0.1226], ["N", 0.0, 0.8333, 0.1226], ["N", 1.0, 0.3333, 0.1226], ["Ga", 0.1667, 0.6667, 0.1637], ["Ga", 0.3333, 1.0, 0.1637], ["Ga", 0.1667, 0.1667, 0.1637], ["Ga", 0.3333, 0.5, 0.1637], ["Ga", 0.5, 0.8333, 0.1637], ["Ga", 0.5, 0.3333, 0.1637], ["Ga", 0.6667, 0.6667, 0.1637], ["Ga", 0.8333, 1.0, 0.1637], ["Ga", 0.6667, 0.1667, 0.1637], ["Ga", 0.8333, 0.5, 0.1637], ["Ga", 0.0, 0.8333, 0.1637], ["Ga", 1.0, 0.3333, 0.1637], ["N", 0.0, 0.5, 0.1772], ["N", 0.1667, 0.8333, 0.1772], ["N", 0.0, 0.0, 0.1772], ["N", 0.1667, 0.3333, 0.1772], ["N", 0.3333, 0.6667, 0.1772], ["N", 0.3333, 0.1667, 0.1772], ["N", 0.5, 0.5, 0.1772], ["N", 0.6667, 0.8333, 0.1772], ["N", 0.5, 0.0, 0.1772], ["N", 0.6667, 0.3333, 0.1772], ["N", 0.8333, 0.6667, 0.1772], ["N", 0.8333, 0.1667, 0.1772], ["Ga", 0.0, 0.5, 0.2183], ["Ga", 0.1667, 0.8333, 0.2183], ["Ga", 0.0, 0.0, 0.2183], ["Ga", 0.1667, 0.3333, 0.2183], ["Ga", 0.3333, 0.6667, 0.2183], ["Ga", 0.3333, 0.1667, 0.2183], ["Ga", 0.5, 0.5, 0.2183], ["Ga", 0.6667, 0.8333, 0.2183], ["Ga", 0.5, 0.0, 0.2183], ["Ga", 0.6667, 0.3333, 0.2183], ["Ga", 0.8333, 0.6667, 0.2183], ["Ga", 0.8333, 0.1667, 0.2183], ["N", 0.1667, 0.6667, 0.2318], ["N", 0.3333, 1.0, 0.2318], ["N", 0.1667, 0.1667, 0.2318], ["N", 0.3333, 0.5, 0.2318], ["N", 0.5, 0.8333, 0.2318], ["N", 0.5, 0.3333, 0.2318], ["N", 0.6667, 0.6667, 0.2318], ["N", 0.8333, 1.0, 0.2318], ["N", 0.6667, 0.1667, 0.2318], ["N", 0.8333, 0.5, 0.2318], ["N", 0.0, 0.8333, 0.2318], ["N", 1.0, 0.3333, 0.2318], ["H", 0.3333, 1.0, 0.2532], ["H", 0.1667, 0.1667, 0.2532], ["H", 0.3333, 0.5, 0.2532], ["H", 0.5, 0.8333, 0.2532], ["H", 0.6667, 0.6667, 0.2532], ["H", 0.6667, 0.1667, 0.2532], ["H", 0.8333, 0.5, 0.2532], ["H", 0.0, 0.8333, 0.2532], ["H", 1.0, 0.3333, 0.2532], ["O", 0.8794, 0.6999, 0.6262], ["Ti", 0.6646, 0.9369, 0.7904], ["O", 0.5201, 0.9623, 0.7825], ["O", 0.1654, 0.0274, 0.8595], ["Ti", 0.2389, 0.4746, 0.9302], ["O", 0.7592, 0.5867, 0.7168], ["O", 0.3518, 0.7235, 0.8142], ["O", 0.4998, 0.7955, 0.6671], ["O", 0.3414, 0.6673, 0.6273], ["O", 0.4288, 0.563, 0.8458], ["O", 0.3537, 0.9952, 0.8188], ["Ti", 0.4372, 0.6873, 0.7434], ["O", 0.0516, 0.3836, 0.9169], ["Ti", 0.806, 0.8328, 0.8389], ["Ti", 0.9649, 0.136, 0.7482], ["O", 0.5351, 0.4081, 0.8664], ["Ti", 0.3706, 0.4468, 0.8735], ["Al", 0.9845, 0.4677, 0.6634], ["O", 0.5368, 0.1284, 0.9124], ["O", 0.8582, 0.6793, 0.9643], ["O", 0.7633, 0.6769, 0.8552], ["Al", 0.7656, 0.2073, 0.7043], ["Al", 0.4879, 0.6603, 0.6434], ["Ti", 0.7107, 0.9727, 0.657], ["O", 0.3347, 0.844, 0.8828], ["O", 0.3332, 0.3735, 0.9213], ["Ti", 0.5924, 0.5268, 0.7015], ["O", 0.2915, 0.5958, 0.9589], ["Ti", 0.5273, 0.2592, 0.741], ["O", 0.9478, 0.6124, 0.6697], ["O", 0.5086, 0.612, 0.7207], ["O", 0.4563, 0.8449, 0.7279], ["O", 0.3759, 0.26, 0.7636], ["O", 0.7577, 0.0794, 0.8172], ["Ti", 0.9357, 0.4289, 0.8858], ["Al", 0.214, 0.6702, 0.884], ["O", 0.9752, 0.5077, 0.9615], ["O", 0.1331, 0.3032, 0.9613], ["O", 0.1715, 0.3104, 0.6278], ["O", 0.4058, 0.4778, 0.6663], ["O", 0.5062, 0.3454, 0.7109], ["Al", 0.036, 0.8283, 0.6462], ["O", 0.13, 0.4653, 0.6723], ["O", 0.7204, 0.8376, 0.96], ["O", 0.3541, 0.4796, 0.7941], ["O", 0.6102, 0.4859, 0.8071], ["Ti", 0.3398, 0.8587, 0.7971], ["O", 0.1122, 0.7564, 0.8163], ["O", 0.8981, 0.8347, 0.8081], ["O", 0.7969, 0.1081, 0.6306], ["Al", 0.8627, 0.8287, 0.948], ["O", 0.6557, 0.8138, 0.6294], ["O", 0.8546, 0.9928, 0.6782], ["Ti", 0.6095, 0.3127, 0.889], ["Al", 0.8821, 0.5478, 0.7039], ["O", 0.6699, 0.3766, 0.7632], ["Al", 0.0272, 0.0378, 0.6901], ["O", 0.1806, 0.8169, 0.6307], ["O", 0.622, 0.172, 0.7262], ["O", 0.0852, 0.2694, 0.7711], ["O", 0.1359, 0.9867, 0.7752], ["O", 0.2113, 0.7957, 0.7655], ["O", 0.0626, 0.6184, 0.9071], ["Ti", 0.368, 0.838, 0.6493], ["O", 0.8055, 0.9979, 0.765], ["O", 0.841, 0.5083, 0.8205], ["O", 0.2088, 0.2968, 0.866], ["Al", 0.5073, 0.4076, 0.642], ["O", 0.1531, 0.8127, 0.9602], ["O", 0.0841, 0.0838, 0.7271], ["O", 0.2972, 0.5677, 0.8955], ["Al", 0.6961, 0.5031, 0.8434], ["Ti", 0.4683, 0.9936, 0.7098], ["Al", 0.4645, 0.6522, 0.8125], ["Ti", 0.3298, 0.1086, 0.8418], ["O", 0.9254, 0.4621, 0.6286], ["O", 0.0073, 0.9963, 0.9629], ["O", 0.486, 0.9756, 0.628], ["O", 0.0729, 0.5026, 0.7939], ["O", 0.6002, 0.2893, 0.9646], ["O", 0.5158, 0.5046, 0.9654], ["Ti", 0.0348, 0.8175, 0.7903], ["Ti", 0.7958, 0.1019, 0.8538], ["O", 0.6528, 0.3917, 0.6253], ["O", 0.0816, 0.5593, 0.8579], ["O", 0.3642, 0.23, 0.6295], ["O", 0.5965, 0.4103, 0.9175], ["O", 0.6453, 0.0597, 0.6844], ["Ti", 0.4707, 0.3602, 0.9448], ["Al", 0.1854, 0.1616, 0.6393], ["O", 0.0217, 0.5787, 0.725], ["O", 0.0791, 0.115, 0.9101], ["O", 0.9075, 0.0156, 0.8594], ["O", 0.7977, 0.332, 0.916], ["Al", 0.7631, 0.5063, 0.7876], ["O", 0.6412, 0.8038, 0.8228], ["Ti", 0.0927, 0.6161, 0.7586], ["O", 0.5096, 0.5393, 0.6209], ["Al", 0.0876, 0.1165, 0.8732], ["O", 0.9508, 0.7996, 0.9204], ["O", 0.0537, 0.907, 0.678], ["O", 0.3634, 0.0679, 0.7316], ["Al", 0.1885, 0.4424, 0.7812], ["O", 0.0691, 0.996, 0.6255], ["O", 0.5388, 0.7331, 0.776], ["Al", 0.027, 0.5741, 0.8236], ["Ti", 0.1416, 0.1555, 0.9442], ["O", 0.245, 0.5677, 0.7528], ["O", 0.9018, 0.2044, 0.7224], ["O", 0.3519, 0.2503, 0.8216], ["Al", 0.4817, 0.0035, 0.8834], ["O", 0.8163, 0.2041, 0.9615], ["O", 0.6574, 0.5202, 0.6653], ["O", 0.9106, 0.2816, 0.865], ["O", 0.3148, 0.1855, 0.9607], ["Al", 0.9252, 0.3568, 0.942], ["Al", 0.8027, 0.5331, 0.6431], ["Al", 0.4283, 0.3683, 0.7951], ["O", 0.1576, 0.2006, 0.6739], ["O", 0.8384, 0.3748, 0.6884], ["Al", 0.2186, 0.383, 0.6636], ["O", 0.4841, 0.1495, 0.8652], ["Al", 0.2332, 0.0966, 0.7481], ["Ti", 0.6325, 0.1631, 0.9455], ["O", 0.3497, 0.9241, 0.681], ["Ti", 0.0115, 0.6955, 0.9386], ["O", 0.7742, 0.4309, 0.87], ["O", 0.5277, 0.005, 0.9626], ["O", 0.6412, 0.0162, 0.8738], ["O", 0.9264, 0.6398, 0.7722]]}, "definitions": "The barrier for holes is the channel's valence edge less the insulator's, and that for electrons is the insulator's conduction edge less the channel's. By our own rule, the glass's valence edge passes over one filled level for every 20 anions, which in oxides usually puts it 0.2 to 0.7 eV under the highest, and with nitrogen can put it further. Its conduction edge passes over up to as many empty levels that are spread over fewer than ten atoms.", "run_times": ["r²SCAN and HSE06 on the channel's crystal (4 atoms): 11 s on 16 vCPUs (Intel Xeon).", "melt, quench and vibrations of the glass with PET-MAD, 6 runs (110 atoms): 818 to 1,363 s each on 4 vCPUs (Intel Xeon).", "r²SCAN relaxation of the glass in the DFT code, 6 runs (110 atoms): 114 to 442 s each on 16 vCPUs (AMD EPYC, Intel Xeon).", "levels of the glass in the DFT code, once with HSE06 and twice with dielectric-dependent PBE0, 6 runs (110 atoms): 258 to 387 s each on 16 vCPUs (AMD EPYC, Intel Xeon).", "melt and quench of the insulator on the channel with PET-MAD, 10 runs (298 atoms): 894 to 2,779 s each on 16 vCPUs (AMD EPYC, Intel Xeon).", "r²SCAN relaxation of the stack in the DFT code, 10 runs (388 atoms): 297 to 1,218 s each on 16 vCPUs (AMD EPYC, Intel Xeon)."]}